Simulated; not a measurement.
{"formula": "C13H16FN5O2S2", "space_group": "P-1", "property": "band gap", "method": {"name": "HSE06, without phonons or spin–orbit coupling, but for the values that name the coupling", "program": "dft", "known_error": "In our tests on crystals of molecules or rare-gas atoms, HSE06's gap was 2 to 4.6 eV narrower than our G₀W₀'s and 3.8 narrower than one measured band gap, though 0.3 above one edge of absorption."}, "notes": ["Coordinates of k are in the reciprocal axes of the conventional cell."], "values": {"band_gap_eV": 4.15, "gap_type": "direct", "valence_top_at": "zone-boundary point k = (0.5, 0, 0)", "conduction_bottom_at": "zone-boundary point k = (0.5, 0, 0)", "least_direct_gap_eV": 4.15, "band_gap_with_spin_orbit_eV": 4.15}, "structure": {"cell": {"a": 8.727, "b": 9.851, "c": 9.826, "alpha": 91.05, "beta": 105.74, "gamma": 111.91}, "sites": [["C", "2i", -0.0067, 0.2466, 0.2891], ["C", "2i", 0.061, 0.288, 0.4501], ["C", "2i", 0.252, 0.6859, 0.7917], ["C", "2i", 0.281, 0.0572, 0.7262], ["C", "2i", 0.2707, 0.731, 0.1613], ["C", "2i", 0.2953, 0.9489, 0.8317], ["C", "2i", 0.2816, 0.8216, 0.277], ["C", "2i", 0.3126, 0.6091, 0.1846], ["C", "2i", 0.3332, 0.7925, 0.4162], ["C", "2i", 0.3625, 0.5815, 0.3241], ["C", "2i", 0.3737, 0.6699, 0.4406], ["C", "2i", 0.4091, 0.2006, 0.1494], ["C", "2i", 0.4204, 0.6849, 0.8398], ["H", "2i", -0.0028, 0.196, 0.5024], ["H", "2i", 0.0189, 0.1521, 0.2591], ["H", "2i", 0.0387, 0.3838, 0.4829], ["H", "2i", 0.0579, 0.337, 0.2345], ["H", "2i", 0.1467, 0.0418, 0.6759], ["H", "2i", 0.153, 0.1384, 0.0387], ["H", "2i", 0.1999, 0.3144, 0.4868], ["H", "2i", 0.2273, 0.755, 0.0539], ["H", "2i", 0.2435, 0.9658, 0.9177], ["H", "2i", 0.3381, 0.0472, 0.6427], ["H", "2i", 0.2936, 0.2941, -0.0086], ["H", "2i", 0.3075, 0.5358, 0.0986], ["H", "2i", 0.349, 0.1695, 0.7824], ["H", "2i", 0.3413, 0.864, 0.5051], ["H", "2i", 0.4294, 0.964, 0.878], ["H", "2i", 0.4139, 0.6437, 0.5473], ["O", "2i", 0.0875, 0.9336, 0.1111], ["O", "2i", 0.1887, 0.0176, 0.3703], ["N", "2i", 0.1942, 0.7939, 0.7669], ["N", "2i", 0.2732, 0.4435, 0.8394], ["N", "2i", 0.2744, 0.216, 0.0581], ["N", "2i", 0.4048, 0.0986, 0.2351], ["N", "2i", 0.4201, 0.5505, 0.8662], ["S", "2i", 0.1089, 0.5043, 0.7795], ["S", "2i", 0.226, 0.9748, 0.2457], ["F", "2i", 0.399, 0.4613, 0.3469]], "relaxed_in": "r²SCAN+rVV10", "starting_structure": "a measured one from the Crystallography Open Database"}, "ground_state": {"method": "r²SCAN+rVV10", "program": "dft", "energy_above_hull_meV_per_atom": 274, "band_gap_eV": 3.32, "magnetic_order": "none"}, "notes_on_the_results": {"notes": ["Spin–orbit coupling doesn't change the gap in r²SCAN on this structure, and so is taken not to change HSE06's.", "The remaining notes are on the crystal's structure and ground state.", "Its volume ends 7% smaller than in the measured structure from which it began. The calculation leaves out thermal and zero-point expansion."]}, "run_times": {"this_property": ["HSE06 single point with band energies (78 atoms, 12 k-points, bands at 8 k-points): 52 s on 32 vCPUs (Intel Xeon).", "r²SCAN single point, 2 runs (78 atoms): 19 s (12 k-points) and 42 s (60 k-points) on 16 vCPUs (Intel Xeon).", "r²SCAN single point with band energies, 2 runs (78 atoms, 12 k-points): 22 s (bands at 68 k-points) and 50 s (bands at 69 k-points) on 16 vCPUs.", "r²SCAN+SOC single point with band energies (78 atoms, 12 k-points, with a search for the band edges over many further k-points): 90 s on 16 vCPUs (Intel Xeon).", "Together these used 87 vCPU-minutes.", "Of these, the runs added for a study of the band edges with spin–orbit coupling (methods run: r²SCAN, r²SCAN+SOC) used 59 vCPU-minutes.", "A calculation may also rest on runs that weren't added for it."]}}